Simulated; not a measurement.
{"formula": "SrAg2MnBr8", "space_group": "P2/m", "property": "Bader charges", "method": {"name": "r²SCAN+U+rVV10 (U = 1.7 eV on Mn), with Bader's analysis of the density", "program": "our DFT code", "known_error": "In our tests on over 100 crystals, our DFT code's and VASP's mean charges of an element differed by 0.01 e in the median, and by about 0.3 e at most, in perchlorates, where our DFT code's match a calculation with all the electrons."}, "notes": ["Sites are numbered by element in the order of the structure's list, and are given only where an element's atoms differ by 0.05 e or more.", "A Bader charge is not an oxidation state: in a salt it's usually smaller, and in an alloy it also counts how the atoms share the space.", "Our own script averages the atoms' charges, and gives any maximum of the density on a bond between two like atoms of a non-metal or metalloid to those atoms.", "Electrons between the atoms, as in an electride, count as an atom's unless the density has a maximum there.", "The remaining notes are on the crystal's structure and ground state.", "r²SCAN+U+rVV10 can choose the wrong magnetic order, or give one to a crystal that really has none."], "caution": "The crystal's structure or ground state is in some doubt; see the notes after the results.", "structure": {"cell": {"a": 6.742, "b": 8.089, "c": 7.028, "beta": 115.42}, "sites": [["Ag", "2i", 0, 0.254, 0], ["Sr", "1c", 0, 0, 0.5], ["Mn", "1f", 0, 0.5, 0.5], ["Br", "2m", 0.2551, 0, 0.2263], ["Br", "2n", 0.2343, 0.5, 0.2563], ["Br", "4o", 0.2666, 0.2838, 0.7473]], "relaxed_in": "r²SCAN+U+rVV10 (U = 1.7 eV on Mn)", "starting_structure": "a calculated one from the Alexandria database"}, "values": {"mean_charges_e": {"Ag": 0.62, "Sr": 1.58, "Mn": 1.39, "Br": -0.53}, "charges_of_unlike_sites_e": {"Br1": -0.48, "Br2": -0.41, "Br3": -0.61}, "mean_basin_volumes_Å3": {"Ag": 18.9, "Sr": 18.9, "Mn": 11.5, "Br": 34.6}}, "ground_state": {"method": "r²SCAN+U+rVV10", "program": "our DFT code", "energy_above_hull_meV_per_atom": 62, "magnetic_order": "ferromagnetic"}, "notes_on_the_results": {"notes": ["The remaining notes are on the crystal's structure and ground state.", "The crystal comes out as a metal with its U, which suits insulators: a U favours moments, and an order of charges or orbitals that would open a gap can be missed."]}, "run_times": {"this_property": ["Our DFT code, r²SCAN+U+rVV10 single point with Bader charges (12 atoms, 288 k-points, spin-polarised): 2.6 min on 16 vCPUs (Intel Xeon)."]}}